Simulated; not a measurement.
{"formula": "Ti6Nb5Pd", "space_group": "Immm", "property": "orbital make-up of the electronic states", "method": {"name": "r²SCAN, with Löwdin's projections of the states", "program": "our DFT code", "known_error": "In our tests on 61 crystals, our DFT code and VASP agreed within 0.05 eV on a centre and 1 point on a share nine times in ten, but another choice of orbitals often changes a share by 10 to 60% of itself, and typically moves a centre by 0.1 eV, or by 0.3 for an early metal's d and 0.7 for a metal's p."}, "notes": ["Our DFT code projects the states on free atoms' orbitals, made orthogonal by Löwdin's method, and our own script averages over energy, so counts and shares are approximate.", "A shell's centre is the mean energy of the middle 80% of its filled states, over all its element's atoms, and its marks are the means around their 10% and 90% points. Its count includes its share of the bonds, so a formally empty shell has one too.", "Energies are from the Fermi level, and states are counted down to −12 eV, or −17 for Ti 3d and Nb 4d. A shell may have gaps between its marks, so its centre is a mean and needn't be a level. Weight in a distant band can pull a mark far out, and the centre too.", "Densities of states are of both spins, and are converged to about 5%, except beside narrow peaks and in dips. Those at the Fermi level are averaged over about 0.1 eV, so beside a steep edge they take in its tail.", "The rest of the states lies in shells that aren't named, such as most elements' outer s, or in no orbital, as between the atoms. Most metals' empty p shells aren't projected on, so their neighbours' counts and shares take in part of that weight."], "caution": "The crystal's structure or ground state is in some doubt; see the notes after the results.", "structure": {"cell": {"a": 4.574, "b": 6.593, "c": 13.553}, "sites": [["Ti", "4g", 0, 0.261, 0], ["Ti", "8l", 0, 0.2447, 0.3357], ["Nb", "2b", 0, 0.5, 0.5], ["Nb", "4i", 0, 0, 0.1608], ["Nb", "4j", 0.5, 0, 0.3258], ["Pd", "2c", 0.5, 0.5, 0]], "relaxed_in": "r²SCAN", "starting_structure": "a calculated one from the Alexandria database"}, "values": {"filled_shells": {"Ti 3d": {"electrons_per_atom": 2.8, "centre_eV": -1.3, "lower_mark_eV": -3.2, "upper_mark_eV": -0.2}, "Nb 4d": {"electrons_per_atom": 4.5, "centre_eV": -1.55, "lower_mark_eV": -3.1, "upper_mark_eV": -0.3}, "Pd 4d": {"electrons_per_atom": 9.1, "centre_eV": -3.93, "lower_mark_eV": -4.3, "upper_mark_eV": -2.5}}, "states_at_the_fermi_level_per_eV_per_atom": 1.41, "mean_states_per_eV_per_atom_in_ranges_from_the_fermi_level": {"−1.5 to 0 eV": 1.34, "−0.3 to 0 eV": 1.5, "0 to 0.3 eV": 1.31, "0 to 1.5 eV": 0.97}, "shares_at_the_fermi_level_percent": {"Ti 3d": 48, "Nb 4d": 36, "Pd 4d": 1, "the rest": 15}, "states_at_the_fermi_level_per_eV_per_atom_of_its_element": {"Ti 3d": 1.37, "Nb 4d": 1.22, "Pd 4d": 0.19}}, "ground_state": {"method": "r²SCAN", "program": "our DFT code", "energy_above_hull_meV_per_atom": 73, "magnetic_order": "antiferromagnetic", "kind_of_order_is_decided_in_this_method": false}, "repeats": [{"of": "the analysis of the shells", "report": ["Our own script projected VASP's r²SCAN states of our DFT code's structure on free atoms' orbitals, made orthogonal by Löwdin's method, so counts and shares are approximate.", "Filled states per atom, of the shells that this analysis covers, with their centre, and in brackets their mean energies around the 10% and the 90% mark: Ti 3d, 2.8 electrons at −1.30 eV (−3.17 to −0.20); Nb 4d, 4.5 electrons at −1.55 eV (−3.11 to −0.32); Pd 4d, 9.1 electrons at −3.93 eV (−4.27 to −2.49).", "Energies are from the Fermi level, and states are counted down to −12 eV, or −17 for Ti 3d and Nb 4d. A shell may have gaps between its marks, and a little weight in a distant band can pull either one far out."]}, {"of": "the analysis of the Fermi level", "report": ["Our own script projected VASP's r²SCAN states of our DFT code's structure on free atoms' orbitals, made orthogonal by Löwdin's method, so counts and shares are approximate.", "States at the Fermi level, per eV and per atom of each element: Ti 3d 1.342, Nb 4d 1.201 and Pd 4d 0.192. So the states there are 48% Ti 3d, 36% Nb 4d, 1% Pd 4d and 15% in other orbitals.", "All the states, of both spins, per eV and atom: 1.390 at the Fermi level. Below it they average 1.498 over 0.3 eV and 1.338 over 1.5 eV, and above it 1.297 and 0.966.", "Within 1.5 eV of the Fermi level, and averaged over about 0.1 eV, that density is highest (1.76) at −0.50 eV, and stays above half of that from −2.08 to +0.62 eV, which reaches beyond those 1.5 eV. It is lowest (0.51) at the upper end of that range."]}], "notes_on_the_results": {"notes": ["Within 1.5 eV of the Fermi level the density of states, per eV and atom and averaged over about 0.1 eV, is highest (1.77) at −0.50 eV. It stays above half of that from −2.03 to +0.62 eV, which reaches beyond those 1.5 eV. Within 1.5 eV of the Fermi level it is lowest (0.51) at the upper end of that range.", "The remaining notes are on the crystal's structure and ground state.", "The magnetic order is undecided, since the lowest states are too close to rank with confidence. DFT often gives a metal weak moments that the real one lacks, so this one's may not be real."]}, "run_times": {"this_property": ["Our DFT code, r²SCAN single point with density of states (12 atoms, 8×8×8 k-mesh, 15×15×15 k-mesh for the density of states, spin-polarised): 5.3 min on 16 vCPUs (AMD EPYC)."]}}